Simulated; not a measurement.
{"formula": "CsSCN", "space_group": "Pnma", "property": "the elastic constants, and the bulk, shear and Young's moduli", "method": {"name": "small strains, starting from the crystal as relaxed in revTPSS", "program": "VASP 6.6.1", "run_in": "revTPSS", "as_run": ["VASP strained the relaxed crystal, in revTPSS."], "by_quantity": ["elastic constant C₁₁, elastic constant C₁₂, elastic constant C₁₃, elastic constant C₃₃, elastic constant C₄₄, elastic constant C₆₆: revTPSS; from a calculation that gave no moduli"], "in_general": "The cell is strained slightly along each independent direction, its atoms are relaxed, and the elastic constants are read from the stresses, in the ground state's own method and magnetic order. The moduli are Hill's means for a dense polycrystal at 0 K. They say how a perfect crystal gives at first, and nothing of when it yields or breaks. Our DFT code, VASP or ABINIT gives the forces and stresses, and our own scripts fit the constants to them. Outside our DFT code they also relax the atoms, and they correct VASP's stress for its cutoff."}, "notes": ["VASP strained the relaxed crystal, in revTPSS."], "caution": "Some of these results are doubtful; see the notes after them.", "values": {"bulk_modulus_in_GPa": null, "shear_modulus_in_GPa": null, "Young's_modulus_in_GPa": null}, "structure": {"cell": {"a": 8.147, "b": 6.488, "c": 8.461}, "sites": [["Cs", "4c", 0.1825, 0.25, 0.1022], ["C", "4c", 0.1828, 0.25, 0.5569], ["N", "4c", 0.2945, 0.25, 0.4669], ["S", "4c", 0.0306, 0.25, 0.6839]], "relaxed_in": "revTPSS", "starting_structure": "a calculated one from the Materials Project"}, "notes_on_the_results": {"notes": ["Elastic constants in GPa (atoms relaxed under strains of about 1%, x along a and y in the plane of a and b): C₁₁ = 15.4, C₁₂ = 2.9, C₁₃ = 9.3, C₂₂ = 11.7, C₂₃ = 0.8, C₃₃ = 19.1, C₄₄ = 0.3, C₅₅ = 6.4, C₆₆ = 1.7.", "Hill's mean would give a bulk modulus of 7.6 GPa and a shear modulus of 2.5 GPa. Those may be far off, and don't count as results, since the strain ε₄ costs too little to tell whether the crystal is mechanically stable."]}, "run_times": {"this_calculation": ["The learned potential PET-OMat, finite-difference Hessian to precondition DFT's relaxation, 7 runs (16 atoms): 7 to 10 s each on 4 vCPUs (Intel Xeon), summing to 66 s.", "VASP, revTPSS relaxation in a fixed cell for the elastic constants, 7 runs (16 atoms, 54 k-points): from 2.5 min (2 steps) to 9.2 min (4 steps) on 16 vCPUs, summing to 47 min.", "Together these used 13 vCPU-hours."]}}